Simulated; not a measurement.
{"series": "A free film of monoclinic (P2₁/c) HfO2 with (001) faces, 6 layers of cations thick, at its crystal's own lattice, with n × (O replaced by NH) on each face of the cell", "what_changes": "the number n", "about": "These values are gathered from the members' own records, and the series may have further members that aren't given here. A pair of members is compared in the methods that have both. The methods disagree on it if two put it in opposite orders, each by more than any stated margin, and it's otherwise too close to tell if one is within that margin. Signs are counted likewise. A percentage is null where the mean size is within the margin. Agreement between methods doesn't show that they're right.", "quantities": [{"quantity": "the mean surface energy of its two faces, against free NH3 and H2O at 0 K, in J/m²", "methods_and_checks": ["Single points, in VASP unless another code is named, on r²SCAN+rVV10 structures that the learned potential PET-MAD searched, at 0 K with static nuclei. One-shot HSE06 is HSE06's energy and levels on r²SCAN+rVV10's orbitals, without self-consistency. It hasn't been checked against measurements. A search with twice the effort, from another seed, found a lower form, by over 0.02 J/m², in 3 of 34 films with an ending or moved ions that keep their phase. The largest gain was 0.09 J/m², or 8% of their mean surface energy. The records give the forms so found, but a film with no such start may have missed as much."], "members": [{"member": "n = 1", "r²SCAN+rVV10": 2.666, "r²SCAN": 2.422, "PBEsol": 2.302, "LDA": 2.576, "one-shot HSE06": 2.229, "HSE06": 2.223}, {"member": "n = 2", "r²SCAN+rVV10": 3.27, "r²SCAN": 3.054, "PBEsol": 2.804, "LDA": 3.058, "one-shot HSE06": 2.777, "HSE06": 2.77}], "agreement": {"margin": 0.02, "all methods": {"on_each_member's_sign": {"agree": 2, "disagree": 0}, "on_each_pair's_order": {"agree": 1, "disagree": 0}}, "r²SCAN against r²SCAN+rVV10": {"on_each_member's_sign": {"agree": 2, "disagree": 0}, "on_each_pair's_order": {"agree": 1, "disagree": 0}, "mean_difference": -0.23, "mean_absolute_difference_as_percent_of_the_mean_size": 7.7, "mean_absolute_difference_in_changes_between_members_as_percent_of_their_mean_size": 4.6}, "PBEsol against r²SCAN+rVV10": {"on_each_member's_sign": {"agree": 2, "disagree": 0}, "on_each_pair's_order": {"agree": 1, "disagree": 0}, "mean_difference": -0.415, "mean_absolute_difference_as_percent_of_the_mean_size": 14.0, "mean_absolute_difference_in_changes_between_members_as_percent_of_their_mean_size": 16.9}, "LDA against r²SCAN+rVV10": {"on_each_member's_sign": {"agree": 2, "disagree": 0}, "on_each_pair's_order": {"agree": 1, "disagree": 0}, "mean_difference": -0.151, "mean_absolute_difference_as_percent_of_the_mean_size": 5.1, "mean_absolute_difference_in_changes_between_members_as_percent_of_their_mean_size": 20.2}, "one-shot HSE06 against r²SCAN+rVV10": {"on_each_member's_sign": {"agree": 2, "disagree": 0}, "on_each_pair's_order": {"agree": 1, "disagree": 0}, "mean_difference": -0.465, "mean_absolute_difference_as_percent_of_the_mean_size": 15.7, "mean_absolute_difference_in_changes_between_members_as_percent_of_their_mean_size": 9.3}, "HSE06 against r²SCAN+rVV10": {"on_each_member's_sign": {"agree": 2, "disagree": 0}, "on_each_pair's_order": {"agree": 1, "disagree": 0}, "mean_difference": -0.472, "mean_absolute_difference_as_percent_of_the_mean_size": 15.9, "mean_absolute_difference_in_changes_between_members_as_percent_of_their_mean_size": 9.4}}}, {"quantity": "the film's energy over the compound's usual crystal, against free NH3 and H2O at 0 K, in meV per cation", "methods_and_checks": ["Single points, in VASP unless another code is named, on r²SCAN+rVV10 structures that the learned potential PET-MAD searched, at 0 K with static nuclei. One-shot HSE06 is HSE06's energy and levels on r²SCAN+rVV10's orbitals, without self-consistency. It hasn't been checked against measurements. A search with twice the effort, from another seed, found a lower form, by over 0.02 J/m², in 3 of 34 films with an ending or moved ions that keep their phase. The largest gain was 0.09 J/m², or 8% of their mean surface energy. The records give the forms so found, but a film with no such start may have missed as much."], "members": [{"member": "n = 1", "r²SCAN+rVV10": 731.0, "r²SCAN": 664.3, "PBEsol": 631.3, "LDA": 706.5, "one-shot HSE06": 611.2, "HSE06": 609.5}, {"member": "n = 2", "r²SCAN+rVV10": 896.8, "r²SCAN": 837.6, "PBEsol": 769.0, "LDA": 838.8, "one-shot HSE06": 761.5, "HSE06": 759.6}], "agreement": {"margin": 3.0, "all methods": {"on_each_member's_sign": {"agree": 2, "disagree": 0}, "on_each_pair's_order": {"agree": 1, "disagree": 0}}, "r²SCAN against r²SCAN+rVV10": {"on_each_member's_sign": {"agree": 2, "disagree": 0}, "on_each_pair's_order": {"agree": 1, "disagree": 0}, "mean_difference": -62.9, "mean_absolute_difference_as_percent_of_the_mean_size": 7.7, "mean_absolute_difference_in_changes_between_members_as_percent_of_their_mean_size": 4.5}, "PBEsol against r²SCAN+rVV10": {"on_each_member's_sign": {"agree": 2, "disagree": 0}, "on_each_pair's_order": {"agree": 1, "disagree": 0}, "mean_difference": -114.0, "mean_absolute_difference_as_percent_of_the_mean_size": 14.0, "mean_absolute_difference_in_changes_between_members_as_percent_of_their_mean_size": 16.9}, "LDA against r²SCAN+rVV10": {"on_each_member's_sign": {"agree": 2, "disagree": 0}, "on_each_pair's_order": {"agree": 1, "disagree": 0}, "mean_difference": -41.2, "mean_absolute_difference_as_percent_of_the_mean_size": 5.1, "mean_absolute_difference_in_changes_between_members_as_percent_of_their_mean_size": 20.2}, "one-shot HSE06 against r²SCAN+rVV10": {"on_each_member's_sign": {"agree": 2, "disagree": 0}, "on_each_pair's_order": {"agree": 1, "disagree": 0}, "mean_difference": -128.0, "mean_absolute_difference_as_percent_of_the_mean_size": 15.7, "mean_absolute_difference_in_changes_between_members_as_percent_of_their_mean_size": 9.3}, "HSE06 against r²SCAN+rVV10": {"on_each_member's_sign": {"agree": 2, "disagree": 0}, "on_each_pair's_order": {"agree": 1, "disagree": 0}, "mean_difference": -129.0, "mean_absolute_difference_as_percent_of_the_mean_size": 15.9, "mean_absolute_difference_in_changes_between_members_as_percent_of_their_mean_size": 9.5}}}, {"quantity": "the film's gap, in eV", "methods_and_checks": ["Single points, in VASP unless another code is named, on r²SCAN+rVV10 structures that the learned potential PET-MAD searched, at 0 K with static nuclei. One-shot HSE06 is HSE06's energy and levels on r²SCAN+rVV10's orbitals, without self-consistency. The crystals' ionisation energies in HSE06, one-shot or self-consistent, against 9 from photoemission on oxides and GaN: 7% off on average (our mark is 10%), and 3 are too large in size; the changes between them are 71% off (mark 50%), and 24 of 27 go the right way. This missed our marks. A search with twice the effort, from another seed, found a lower form, by over 0.02 J/m², in 3 of 34 films with an ending or moved ions that keep their phase. The largest gain was 0.09 J/m², or 8% of their mean surface energy. The records give the forms so found, but a film with no such start may have missed as much. With hydrogen on the faces, the levels depend on which of several nearly tied arrangements is lowest. In 33 of our first 94 watered films with several forms, those within 0.1 eV of each other differed by over 0.5 eV in the vacuum's step, and by up to 1.9 eV, or 30% of an ionisation energy. One-shot gaps are wider than self-consistent ones by 10% in TiO2, 32% in CeO2, and within 5% of them in our other compounds that had both."], "members": [{"member": "n = 1", "r²SCAN+rVV10": 3.34, "one-shot HSE06": 4.32, "HSE06": 4.23}, {"member": "n = 2", "r²SCAN+rVV10": 3.63, "one-shot HSE06": 4.56, "HSE06": 4.45}], "agreement": {"margin": 0.05, "all methods": {"on_each_member's_sign": {"agree": 2, "disagree": 0}, "on_each_pair's_order": {"agree": 1, "disagree": 0}}, "one-shot HSE06 against r²SCAN+rVV10": {"on_each_member's_sign": {"agree": 2, "disagree": 0}, "on_each_pair's_order": {"agree": 1, "disagree": 0}, "mean_difference": 0.955, "mean_absolute_difference_as_percent_of_the_mean_size": 27.4, "mean_absolute_difference_in_changes_between_members_as_percent_of_their_mean_size": 17.2}, "HSE06 against r²SCAN+rVV10": {"on_each_member's_sign": {"agree": 2, "disagree": 0}, "on_each_pair's_order": {"agree": 1, "disagree": 0}, "mean_difference": 0.855, "mean_absolute_difference_as_percent_of_the_mean_size": 24.5, "mean_absolute_difference_in_changes_between_members_as_percent_of_their_mean_size": 24.1}}}, {"quantity": "the crystal's ionisation energy through the film's faces, as their mean, in eV", "methods_and_checks": ["Single points, in VASP unless another code is named, on r²SCAN+rVV10 structures that the learned potential PET-MAD searched, at 0 K with static nuclei. One-shot HSE06 is HSE06's energy and levels on r²SCAN+rVV10's orbitals, without self-consistency. The crystals' ionisation energies in HSE06, one-shot or self-consistent, against 9 from photoemission on oxides and GaN: 7% off on average (our mark is 10%), and 3 are too large in size; the changes between them are 71% off (mark 50%), and 24 of 27 go the right way. This missed our marks. A search with twice the effort, from another seed, found a lower form, by over 0.02 J/m², in 3 of 34 films with an ending or moved ions that keep their phase. The largest gain was 0.09 J/m², or 8% of their mean surface energy. The records give the forms so found, but a film with no such start may have missed as much. With hydrogen on the faces, the levels depend on which of several nearly tied arrangements is lowest. In 33 of our first 94 watered films with several forms, those within 0.1 eV of each other differed by over 0.5 eV in the vacuum's step, and by up to 1.9 eV, or 30% of an ionisation energy. One-shot gaps are wider than self-consistent ones by 10% in TiO2, 32% in CeO2, and within 5% of them in our other compounds that had both."], "members": [{"member": "n = 1", "r²SCAN+rVV10": 6.76, "one-shot HSE06": 7.5, "HSE06": 7.47}, {"member": "n = 2", "r²SCAN+rVV10": 5.83, "one-shot HSE06": 6.57, "HSE06": 6.46}], "agreement": {"margin": 0.05, "all methods": {"on_each_member's_sign": {"agree": 2, "disagree": 0}, "on_each_pair's_order": {"agree": 1, "disagree": 0}}, "one-shot HSE06 against r²SCAN+rVV10": {"on_each_member's_sign": {"agree": 2, "disagree": 0}, "on_each_pair's_order": {"agree": 1, "disagree": 0}, "mean_difference": 0.74, "mean_absolute_difference_as_percent_of_the_mean_size": 11.8, "mean_absolute_difference_in_changes_between_members_as_percent_of_their_mean_size": 0.0}, "HSE06 against r²SCAN+rVV10": {"on_each_member's_sign": {"agree": 2, "disagree": 0}, "on_each_pair's_order": {"agree": 1, "disagree": 0}, "mean_difference": 0.67, "mean_absolute_difference_as_percent_of_the_mean_size": 10.6, "mean_absolute_difference_in_changes_between_members_as_percent_of_their_mean_size": 8.6}}}, {"quantity": "the energy of the change from the bare film, against free NH3 and H2O at 0 K, in eV for each (O replaced by NH)", "methods_and_checks": ["Single points, in VASP unless another code is named, on r²SCAN+rVV10 structures that the learned potential PET-MAD searched, at 0 K with static nuclei. One-shot HSE06 is HSE06's energy and levels on r²SCAN+rVV10's orbitals, without self-consistency. It hasn't been checked against measurements. A search with twice the effort, from another seed, found a lower form, by over 0.02 J/m², in 3 of 34 films with an ending or moved ions that keep their phase. The largest gain was 0.09 J/m², or 8% of their mean surface energy. The records give the forms so found, but a film with no such start may have missed as much."], "members": [{"member": "n = 1", "r²SCAN+rVV10": 1.04, "r²SCAN": 1.078, "PBEsol": 0.992, "LDA": 0.967, "one-shot HSE06": 1.007, "HSE06": 1.004}, {"member": "n = 2", "r²SCAN+rVV10": 1.018, "r²SCAN": 1.059, "PBEsol": 0.909, "LDA": 0.881, "one-shot HSE06": 0.954, "HSE06": 0.952}], "agreement": {"margin": 0.03, "all methods": {"on_each_member's_sign": {"agree": 2, "disagree": 0}, "on_each_pair's_order": {"agree": 0, "disagree": 0, "too_close_to_tell": 1}}, "r²SCAN against r²SCAN+rVV10": {"on_each_member's_sign": {"agree": 2, "disagree": 0}, "on_each_pair's_order": {"agree": 0, "disagree": 0, "too_close_to_tell": 1}, "mean_difference": 0.0395, "mean_absolute_difference_as_percent_of_the_mean_size": 3.8, "mean_absolute_difference_in_changes_between_members_as_percent_of_their_mean_size": null}, "PBEsol against r²SCAN+rVV10": {"on_each_member's_sign": {"agree": 2, "disagree": 0}, "on_each_pair's_order": {"agree": 0, "disagree": 0, "too_close_to_tell": 1}, "mean_difference": -0.0785, "mean_absolute_difference_as_percent_of_the_mean_size": 7.6, "mean_absolute_difference_in_changes_between_members_as_percent_of_their_mean_size": null}, "LDA against r²SCAN+rVV10": {"on_each_member's_sign": {"agree": 2, "disagree": 0}, "on_each_pair's_order": {"agree": 0, "disagree": 0, "too_close_to_tell": 1}, "mean_difference": -0.105, "mean_absolute_difference_as_percent_of_the_mean_size": 10.2, "mean_absolute_difference_in_changes_between_members_as_percent_of_their_mean_size": null}, "one-shot HSE06 against r²SCAN+rVV10": {"on_each_member's_sign": {"agree": 2, "disagree": 0}, "on_each_pair's_order": {"agree": 0, "disagree": 0, "too_close_to_tell": 1}, "mean_difference": -0.0485, "mean_absolute_difference_as_percent_of_the_mean_size": 4.7, "mean_absolute_difference_in_changes_between_members_as_percent_of_their_mean_size": null}, "HSE06 against r²SCAN+rVV10": {"on_each_member's_sign": {"agree": 2, "disagree": 0}, "on_each_pair's_order": {"agree": 0, "disagree": 0, "too_close_to_tell": 1}, "mean_difference": -0.051, "mean_absolute_difference_as_percent_of_the_mean_size": 5.0, "mean_absolute_difference_in_changes_between_members_as_percent_of_their_mean_size": null}}}, {"quantity": "the mean surface stress, in N/m", "methods_and_checks": ["Single points, in VASP unless another code is named, on r²SCAN+rVV10 structures that the learned potential PET-MAD searched, at 0 K with static nuclei. One-shot HSE06 is HSE06's energy and levels on r²SCAN+rVV10's orbitals, without self-consistency. It hasn't been checked against measurements. A search with twice the effort, from another seed, found a lower form, by over 0.02 J/m², in 3 of 34 films with an ending or moved ions that keep their phase. The largest gain was 0.09 J/m², or 8% of their mean surface energy. The records give the forms so found, but a film with no such start may have missed as much."], "members": [{"member": "n = 1", "r²SCAN+rVV10": 3.18}, {"member": "n = 2", "r²SCAN+rVV10": 0.08}]}]}